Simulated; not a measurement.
{"formula": "Sc2ZrAuN", "space_group": "P4/mmm", "property": "electric field gradients and quadrupole couplings", "method": {"name": "r²SCAN", "program": "dft", "known_error": "These runs use's own PAW data, which differ from the ground state's."}, "notes": ["The gradients are for atoms at rest. Vzz is the tensor's principal value of largest size. A coupling is the size of eQVzz/h, for the isotope's tabulated quadrupole moment Q (Stone, IAEA, INDC(NDS)-0833, 2021).", "Spin–orbit coupling is left out, which can move the gradients at and beside Au. In our tests it moved some heavy elements' by next to nothing, and Bi's in Bi₂Se₃ by over half."], "caution": "Some of these results are doubtful; see the notes after them.", "values": {"sites": {"Sc": {"Vzz_1e21_V_per_m2": -6.68, "asymmetry": 0.28, "isotope": "45Sc", "quadrupole_coupling_size_MHz": 35.5, "highest_NQR_line_MHz": 7.55}, "Zr": {"Vzz_1e21_V_per_m2": -14.0, "asymmetry": 0.0, "isotope": "91Zr", "quadrupole_coupling_size_MHz": 59.8, "highest_NQR_line_MHz": 17.9}, "Au": {"Vzz_1e21_V_per_m2": 1.35, "asymmetry": 0.0, "Vzz_axis": "along c", "isotope": "197Au", "quadrupole_coupling_size_MHz": 17.9, "highest_NQR_line_MHz": 8.94}, "N": {"Vzz_1e21_V_per_m2": -0.27, "asymmetry": 0.0, "isotope": "14N", "quadrupole_coupling_size_MHz": 0.132, "highest_NQR_line_MHz": 0.099}}}, "structure": {"cell": {"a": 4.366, "c": 4.458}, "sites": [["Sc", "2e", 0, 0.5, 0.5], ["Zr", "1a", 0, 0, 0], ["Au", "1c", 0.5, 0.5, 0], ["N", "1b", 0, 0, 0.5]], "relaxed_in": "r²SCAN", "starting_structure": "a calculated one from the Alexandria database"}, "ground_state": {"method": "r²SCAN", "program": "dft", "energy_above_hull_meV_per_atom": 33, "magnetic_order": "none"}, "notes_on_the_results": {"notes": ["By Löwdin's projections in the DFT code, Au's d orbitals hold 9.51 electrons, and dxy + dx²−y² − (dxz + dyz)/2 − dz² is −0.02, with z along the axis of Vzz. These counts move charge from anions to cations, so they compare only between sites with like neighbours, and to about 0.03 electron. A positive imbalance makes Vzz more positive, but uneven p orbitals, which aren't counted, often outweigh it.", "The gradient at Au is less sure than the known error says. Those of linear gold(I) were 11 to 38% too small, and those of square-planar gold(III) up to 1.9 mm/s off, most of all where the measured one is near zero.", "At Sc, Zr and N, a coarser mesh of k-points may change the gradient by up to a quarter, or by 0.04 × 10²¹ V/m² where it is small."]}, "run_times": {"this_property": ["r²SCAN single point with electric field gradients (5 atoms, 4,394 k-points): 82 s on 4 vCPUs (Intel Xeon).", "r²SCAN single point with electric field gradients on a coarser k-mesh as a check (5 atoms, 2,178 k-points): 15 s on 4 vCPUs (Intel Xeon).", "r²SCAN single point (5 atoms, 1,008 k-points): 13 s on 4 vCPUs (AMD EPYC).", "Together these used 7.3 vCPU-minutes."]}}